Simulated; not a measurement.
{"formula": "Cu(HSeO3)2·2H2O", "space_group": "P2_1/c", "property": "magnetic ordering temperature, exchange couplings and magnons", "method": {"name": "r²SCAN+U+rVV10 (U = 3 eV on Cu) fit to collinear orders' energies, with a classical Monte Carlo", "program": "The DFT code and UppASD 6.0.2", "known_error": "Our tests had too few crystals with such spins to give its error."}, "notes": ["These values belong to the calculated collinear order, which may well not be the real one, and another order would have others.", "The couplings are from the energies of collinear orders, with the relaxed crystal held. 17 runs were made, in cells of up to 68 atoms. The k-meshes have 12 to 24 points.", "The magnons are from linear spin-wave theory without anisotropy.", "Without a U, this fit gave KCuF₃ five times its measured temperature, so with spins on Cu its temperatures may be far too high.", "The Curie–Weiss temperature is much rougher than an ordering temperature, and can have the wrong sign where couplings compete.", "A coupling's neighbours are the number of such pairs that an atom of its first site has, on average.", "With the same couplings, quantum spins S would have mean-field and Curie–Weiss temperatures (S + 1)/S times as large as these classical ones.", "With a U the couplings and magnons may still be too strong. Classical spins order too low, which can hide that in the temperature.", "The remaining notes are on the crystal's structure and ground state.", "In our tests on ten oxides and oxychlorides of divalent Cu, the gap in r²SCAN with a U missed measured ones by 0.4 eV on average, and was from 1.0 too narrow to 0.4 too wide.", "r²SCAN+U+rVV10 can choose the wrong magnetic order, or give one to a crystal that really has none."], "caution": "Some of these results are doubtful; see the notes after them.", "structure": {"cell": {"a": 6.177, "b": 6.081, "c": 9.073, "beta": 91.03}, "sites": [["Cu", "2a", 0, 0, 0], ["H", "4e", 0.2266, 0.0428, 0.4652], ["H", "4e", 0.3512, 0.2016, 0.5724], ["H", "4e", 0.4107, 0.2289, 0.8377], ["Se", "4e", 0.2395, 0.7275, 0.242], ["O", "4e", 0.1051, 0.5383, 0.7004], ["O", "4e", 0.2098, 0.7231, 0.4269], ["O", "4e", 0.2728, 0.1952, 0.4777], ["O", "4e", 0.5092, 0.6668, 0.7488]], "relaxed_in": "r²SCAN+U+rVV10 (U = 3 eV on Cu)", "starting_structure": "a calculated one from the Materials Project"}, "values": {"neel_temperature_K": 7.3, "mean_field_temperature_K": 16, "curie_weiss_temperature_K": -16, "model_keeps_the_order": true, "magnon_bandwidth_meV": 8.5, "fastest_magnon_speed_km_per_s": 5.7, "slowest_magnon_speed_km_per_s": 0.33, "mean_spins_with_what_they_induce_μB": {"Cu": 1.0}, "chief_couplings": [{"pair": "Cu–Cu", "distance_Å": 5.46, "neighbours": 4, "spins": "opposed", "J_meV": -1.03}, {"pair": "Cu–Cu", "distance_Å": 6.08, "neighbours": 2, "spins": "parallel", "J_meV": 0.03}, {"pair": "Cu–Cu", "distance_Å": 8.67, "neighbours": 2, "spins": "parallel", "J_meV": 0.0}, {"pair": "Cu–Cu", "distance_Å": 9.07, "neighbours": 2, "spins": "parallel", "J_meV": 0.0}]}, "ground_state": {"method": "r²SCAN+U+rVV10", "program": "dft", "energy_above_hull_meV_per_atom": 0, "magnetic_order": "antiferromagnetic"}, "notes_on_the_results": {"notes": ["They are fitted to E = −Σ J e·e over pairs of unit vectors, so a positive J favours parallel spins. There are 6 couplings, out to 9.1 Å, which take in those of longer bonds. Of the couplings, 2 are too small to tell from none, and taken as none. The fit has no separate term for 2 bonds within that reach. The fit misses the energies by 0.00 meV per spin, where those energies span 4.1 meV per spin.", "All of one atom's couplings add up to: Cu +4.18 meV. In such a sum each counts as positive where it favours this order. In the model, parallel spins lie 4.1 meV per spin above this order, with the structure held.", "In the model this order is stable against every small turn, so no spiral, canting or other order lies lower.", "In one direction its order has next to no stiffness, since its layers or chains are hardly coupled or since couplings cancel, and a lone layer or chain of such spins never quite orders. So the Monte Carlo's figure is only an estimate: the temperature at which the order spreads across the finite sample that was simulated, or across one of its layers. Whether and where the real crystal orders would depend on its anisotropy and on quantum fluctuations, which are left out."]}, "run_times": {"this_property": ["r²SCAN+U+rVV10 single point, 17 runs (spin-polarised): from 14 s (34 atoms, 24 k-points) to 34 s (68 atoms, 18 k-points) on 16 vCPUs (AMD EPYC), summing to 6.9 min.", "UppASD, classical Heisenberg Monte Carlo temperature scan with the model's ground state and spin waves (2 spins and 10 couplings per cell, supercells of some thousands of spins): 28 s on 16 vCPUs (AMD EPYC).", "Together these used 2.0 vCPU-hours."]}}